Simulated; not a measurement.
{"formula": "C17H14O7", "space_group": "P-1", "property": "orbital make-up of the electronic states", "method": {"name": "r²SCAN+rVV10, with Löwdin's projections of the states", "program": "our DFT code", "known_error": "In our tests on 61 crystals, our DFT code and VASP agreed within 0.05 eV on a centre and 1 point on a share nine times in ten, but another choice of orbitals often changes a share by 10 to 60% of itself, and typically moves a centre by 0.1 eV, or by 0.3 for an early metal's d and 0.7 for a metal's p."}, "notes": ["Our DFT code projects the states on free atoms' orbitals, made orthogonal by Löwdin's method, and our own script averages over energy, so counts and shares are approximate.", "A shell's centre is the mean energy of the middle 80% of its filled states, over all its element's atoms, and its marks are the means around their 10% and 90% points. Its count includes its share of the bonds, so a formally empty shell has one too.", "Energies are from the valence-band top, and states are counted down to −12 eV. A shell may have gaps between its marks, so its centre is a mean and needn't be a level. Weight in a distant band can pull a mark far out, and the centre too.", "The shares of the highest filled and the lowest empty state are means over any states that are degenerate with them. Those within 0.3 eV can differ, since a flatter band nearby can outweigh that state.", "The rest of the states lies in shells that aren't named, such as most elements' outer s, or in no orbital, as between the atoms.", "The remaining notes are on the crystal's structure and ground state.", "In a crystal of molecules, the gap in r²SCAN+rVV10 was typically 35 to 45% narrower than by G₀W₀ in our tests."], "caution": "Some of these results are doubtful; see the notes after them.", "values": {"filled_shells": {"C 2p": {"electrons_per_atom": 2.5, "centre_eV": -5.8, "lower_mark_eV": -9.8, "upper_mark_eV": -1.5}, "H 1s": {"electrons_per_atom": 0.6, "centre_eV": -6.43, "lower_mark_eV": -10.1, "upper_mark_eV": -3.5}, "O 2p": {"electrons_per_atom": 4.3, "centre_eV": -5.34, "lower_mark_eV": -9.3, "upper_mark_eV": -1.8}}, "shares_within_0.3_eV_of_the_valence_band_top_percent": {"C 2p": 67, "O 2p": 31, "H 1s": 1, "the rest": 2}, "shares_within_0.3_eV_of_the_conduction_band_bottom_percent": {"C 2p": 74, "O 2p": 22, "H 1s": 1, "the rest": 3}, "shares_of_the_highest_filled_state_percent": {"C 2p": 68, "O 2p": 30, "H 1s": 1, "the rest": 2}, "shares_of_the_lowest_empty_state_percent": {"C 2p": 76, "O 2p": 21, "H 1s": 1, "the rest": 3}}, "structure": {"cell": {"a": 6.554, "b": 8.432, "c": 13.538, "alpha": 101.32, "beta": 104.64, "gamma": 96.89}, "sites": [["C", "2i", 0.0103, 0.0301, 0.3182], ["C", "2i", 0.0165, 0.808, 0.6523], ["C", "2i", 0.0734, 0.262, 0.6912], ["C", "2i", 0.0737, 0.7159, 0.2468], ["C", "2i", 0.1044, 0.0988, 0.6558], ["C", "2i", 0.1229, 0.252, 0.0367], ["C", "2i", 0.1611, 0.7754, 0.594], ["C", "2i", 0.188, 0.848, 0.2272], ["C", "2i", 0.251, 0.0617, 0.5972], ["C", "2i", 0.2771, 0.9014, 0.5657], ["C", "2i", 0.3123, 0.3642, 0.3698], ["C", "2i", 0.3199, 0.1313, 0.9266], ["C", "2i", 0.3527, 0.8508, 0.173], ["C", "2i", 0.3814, 0.9879, 0.8809], ["C", "2i", 0.4216, 0.2836, 0.9218], ["C", "2i", 0.4174, 0.7081, 0.1278], ["C", "2i", 0.458, 0.0032, 0.1674], ["H", "2i", 0.0046, 0.2064, 0.0727], ["H", "2i", 0.0228, 0.4891, 0.244], ["H", "2i", 0.0601, 0.3368, 0.9901], ["H", "2i", 0.1314, 0.548, 0.6004], ["H", "2i", 0.2698, 0.3154, 0.0979], ["H", "2i", 0.3022, 0.8702, 0.8855], ["H", "2i", 0.3346, 0.4282, 0.451], ["H", "2i", 0.3429, 0.5896, 0.1323], ["H", "2i", 0.3206, 0.2868, 0.6041], ["H", "2i", 0.3779, 0.4467, 0.3284], ["H", "2i", 0.3873, 0.8719, 0.5201], ["H", "2i", 0.3892, 0.2567, 0.3671], ["H", "2i", 0.3723, 0.3957, 0.954], ["H", "2i", 0.4122, 0.1155, 0.2016], ["O", "2i", 0.0858, 0.3162, 0.3159], ["O", "2i", 0.0955, 0.5601, 0.2094], ["O", "2i", 0.1512, 0.0019, 0.2623], ["O", "2i", 0.1626, 0.1102, 0.9729], ["O", "2i", 0.1707, 0.3862, 0.6712], ["O", "2i", 0.1959, 0.622, 0.5646], ["O", "2i", 0.3658, 0.1845, 0.5735]], "relaxed_in": "r²SCAN+rVV10", "starting_structure": "a measured one from the Crystallography Open Database"}, "ground_state": {"method": "r²SCAN+rVV10", "program": "our DFT code", "energy_above_hull_meV_per_atom": 260, "magnetic_order": "none"}, "notes_on_the_results": {"notes": ["What a shell has below the lowest energy that is counted, as in the 2s bands of N, O and F, is left out, so its count can be short. That limit may run through a band here, so the marks and centres of H 1s may depend on it."]}, "run_times": {"this_property": ["Our DFT code, r²SCAN+rVV10 single point with density of states (76 atoms, 36 k-points, 315-point k-mesh for the density of states): 5.9 min on 16 vCPUs (Intel Xeon)."]}}